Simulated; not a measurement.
{"formula": "CuMo2SbO8", "space_group": "C2/c", "property": "Seebeck coefficient against doping and temperature", "of": {"carriers": "electrons"}, "method": {"name": "Boltzmann equation at a constant relaxation time, on r²SCAN's bands with spin–orbit coupling", "program": "The DFT code and BoltzTraP2 26.3.1", "known_error": "In our tests on 18 doped crystals with gaps under 1 eV in r²SCAN, it missed 76 measured coefficients by 24 μV/K in the median, and nine in ten by under 100. Our checks add no k-points between the lines that a note describes, so a value can occasionally be off by several times what they show, above all where many bands cross near an edge, as in a supercell."}, "notes": ["Each mass is that of one parabolic band with as many electrons and the same conductivity or Seebeck coefficient. Those are of the electrons alone, and count the undoped crystal's own among them.", "While one sign of carrier conducts, the coefficient depends on how the relaxation time changes with energy, and not on its length. The second set of values has scattering in proportion to the density of states, which in doped crystals missed measurements by more, nearly always falling short, and sometimes had the wrong sign.", "Doping only moves the Fermi level in the static crystal's bands, which is crude at 10²¹ per cm³. Phonon drag and polarons are left out, and whether the crystal can be so doped or so heated isn't calculated.", "The remaining notes are on the crystal's structure and ground state.", "r²SCAN binds monovalent Cu in oxides too weakly against divalent Cu and the metal, by about 0.1 eV for each Cu atom in our test against measurement. So it makes Cu₂O unstable against CuO and Cu, though the real one is stable.", "r²SCAN puts Cu's and Ag's filled d levels too high, so such a compound's gap is typically 0.8 to 1.5 eV too narrow, and can close."], "caution": "Some of these results are doubtful; see the notes after them.", "values": {"net_doping_per_cm3": [1e+18, 1e+19, 1e+20, 1e+21], "seebeck_coefficient_microvolt_per_K": {"300 K": [-659, -461, -266, -101], "600 K": [-593, -544, -351, -163], "900 K": [-383, -407, -382, -199]}, "seebeck_coefficient_with_scattering_by_density_of_states_microvolt_per_K": {"300 K": [-618, -419, -222, -41], "600 K": [-616, -497, -301, -116], "900 K": [-427, -426, -344, -159]}, "seebeck_coefficient_by_axis_microvolt_per_K": {"best conducting": {"300 K": [-664, -466, -270, -104], "600 K": [-633, -544, -350, -159], "900 K": [-428, -438, -379, -191]}, "second": {"300 K": [-646, -448, -251, -85], "600 K": [-550, -536, -345, -163], "900 K": [-332, -369, -380, -202]}, "third": {"300 K": [-699, -502, -318, -179], "600 K": [-238, -603, -430, -238], "900 K": [-165, -250, -438, -277]}}, "conductivity_over_relaxation_time_1e18_per_ohm_m_s": {"300 K": [0.012, 0.12, 1.2, 8.7], "600 K": [0.015, 0.081, 0.79, 6.7], "900 K": [0.16, 0.18, 0.62, 5.3]}, "conductivity_over_relaxation_time_by_axis_1e18_per_ohm_m_s": {"best conducting": {"300 K": [0.025, 0.25, 2.4, 19], "600 K": [0.031, 0.17, 1.6, 14], "900 K": [0.3, 0.36, 1.3, 11]}, "second": {"300 K": [0.011, 0.11, 1.0, 6.8], "600 K": [0.013, 0.067, 0.64, 5.3], "900 K": [0.13, 0.15, 0.51, 4.3]}, "third": {"300 K": [0.00065, 0.0065, 0.063, 0.71], "600 K": [0.002, 0.0076, 0.074, 0.78], "900 K": [0.03, 0.032, 0.088, 0.83]}}, "undoped_seebeck_coefficient_microvolt_per_K": {"600 K": -509, "900 K": -380}, "undoped_seebeck_coefficient_with_scattering_by_density_of_states_microvolt_per_K": {"600 K": -612, "900 K": -427}, "undoped_seebeck_coefficient_by_axis_microvolt_per_K": {"best conducting": {"600 K": -592, "900 K": -426}, "second": {"600 K": -434, "900 K": -326}, "third": {"600 K": 51, "900 K": -155}}, "undoped_conductivity_over_relaxation_time_1e18_per_ohm_m_s": {"600 K": 0.011, "900 K": 0.15}, "undoped_conductivity_over_relaxation_time_by_axis_1e18_per_ohm_m_s": {"best conducting": {"600 K": 0.021, "900 K": 0.3}, "second": {"600 K": 0.0094, "900 K": 0.13}, "third": {"600 K": 0.0019, "900 K": 0.03}}, "undoped_carriers_of_each_sign_per_cm3": {"600 K": 1.1e+18, "900 K": 2.2e+19}, "fermi_level_above_the_conduction_band_bottom_eV": {"300 K": [-0.14, -0.08, -0.02, 0.07], "600 K": [-0.32, -0.23, -0.11, 0.03], "900 K": [-0.33, -0.31, -0.21, -0.02]}, "conductivity_mass_in_electron_masses": {"300 K": [2.3, 2.3, 2.4, 3.2], "600 K": [3.5, 3.5, 3.6, 4.2], "900 K": [4.7, 4.7, 4.8, 5.3]}, "seebeck_mass_in_electron_masses": {"300 K": [3.6, 3.6, 3.6, 3.6], "600 K": [3.5, 3.5, 3.5, 3.5], "900 K": [3.3, 3.3, 3.3, 3.2]}, "highest_power_factor_over_relaxation_time_1e10_W_per_m_K2_s": {"300 K": 10, "600 K": 18, "900 K": 21}, "doping_at_that_power_factor_per_cm3": {"300 K": 4e+20, "600 K": 8e+20, "900 K": 1e+21}, "seebeck_coefficient_at_that_power_factor_microvolt_per_K": {"300 K": -166, "600 K": -178, "900 K": -199}, "gap_of_these_bands_eV": 0.74}, "structure": {"cell": {"a": 21.811, "b": 4.907, "c": 5.561, "beta": 100.56}, "sites": [["Cu", "4c", 0.25, 0.25, 0], ["Mo", "8f", 0.1379, 0.2425, 0.2758], ["Sb", "4e", 0, 0.6915, 0.25], ["O", "8f", 0.0525, 0.4108, 0.1179], ["O", "8f", 0.1049, 0.0365, 0.4834], ["O", "8f", 0.1613, 0.4583, 0.9512], ["O", "8f", 0.2112, 0.0823, 0.2802]], "relaxed_in": "r²SCAN", "starting_structure": "a measured one from the Crystallography Open Database"}, "ground_state": {"method": "r²SCAN", "program": "dft", "energy_above_hull_meV_per_atom": 4, "magnetic_order": "none"}, "notes_on_the_results": {"notes": ["The undoped crystal's own electrons and holes change the coefficient by 10 μV/K or more up to 10¹⁸ per cm³ at 600 K and up to 10²⁰ at 900 K, and the second set's often at heavier doping and lower temperature too. Those values hang on the gap, and on giving electrons and holes the same relaxation time. r²SCAN usually makes a gap too narrow. HSE06 gives these bands a gap of 1.51 eV.", "The bands have a gap of 0.74 eV, against a gap of 0.76 eV without spin–orbit coupling.", "Within 0.3 eV of their bottom, the conduction bands have minima at a point near k = (0.01, 0.25, 0) (2 valleys) and at a point near k = (0.99, 0.27, 0) (2 valleys, 0.07 eV higher). Here k is in the reciprocal axes of the conventional cell. Valleys with a barrier of under 15 meV between them count as one. Where two bands cross, the interpolation can make the crossing look like a valley.", "The sums count the calculated bands' states within 1.2 eV of the band edges, with BoltzTraP2's limit on the Fermi function's argument (fd._FD_XMAX) set to 60. For the second set, our script finds the mean squared velocity at each energy in bins of 0.005 meV, on up to eight randomly shifted k-meshes.", "BoltzTraP2 interpolated the bands from 595 k-points that symmetry leaves distinct, and misses further points near the edges by about 1 meV. The crystal's lattice planes lie up to 10.7 Å apart, so each k-point near a band edge was put on a line of 16 across the zone, at right angles to those planes. As a check, the sums were repeated with lines of half as many, and with a Fourier series that is smoother from one line to the next, each time with other random shifts. That changes the given tables of Seebeck coefficients and conductivities by 5% or less, with a coefficient's size taken as at least 86 μV/K and at most 500.", "The undoped values hang on the gap, and the coefficient above all on the assumption that electrons and holes have the same relaxation time. At 300 K so few carriers cross the gap that they aren't given.", "The values without an axis are for grains of all orientations side by side. In so low a symmetry the axes are the conductivity's principal ones, which are found anew at each doping and temperature. It can conduct under 5% as well along the third as it does at best, so the coefficient there is of little use, and a few carriers of the other sign can set it.", "The highest power factor is sought among the dopings of 10¹⁷ to 10²¹ per cm³ that give the coefficient the carriers' own sign, and leave the Fermi level within 0.5 eV of the gap. At 900 K it is still rising at one of those limits."]}, "run_times": {"this_property": ["r²SCAN+SOC single point with band energies, 2 runs (24 atoms, 64 k-points): 37 s (bands at 43 k-points) and 67 s (bands at 107 k-points) on 16 vCPUs (Intel Xeon).", "r²SCAN+SOC single point with band energies, 3 runs (24 atoms, 64 k-points): from 4.0 min to 4.8 min (both of those: bands at 162 k-points) on 16 vCPUs (Intel Xeon), summing to 13 min.", "BoltzTraP2, band interpolation and Boltzmann transport, 3 runs (24 atoms, 19 bands): from 18 s (303 irreducible k-points) to 29 s (595 irreducible k-points) on 4 vCPUs (AMD EPYC), summing to 70 s.", "BoltzTraP2, band interpolation and search for valleys (24 atoms, 19 bands, 114 irreducible k-points): 2 s on 4 vCPUs (AMD EPYC).", "Together these used 4.0 vCPU-hours."]}}